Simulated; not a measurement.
{"material": "amorphous Hf₆₀Al₁₆Zr₁₆Ba₈ oxide", "nominal_atomic_percent": {"Al": 5.63, "Ba": 2.82, "Hf": 21.13, "O": 64.79, "Zr": 5.63}, "how_its_cells_were_made": "The learned potential PET-MAD-S 1.6 cooled 6 melts of about 100 atoms (starting temperature 4200 to 4500 K) at 92 to 99 K/ps, with its pressure corrected to DFT's, to 45% of their starting temperature, and then to 300 K in a few ps. VASP, in r²SCAN+rVV10 without spin, then relaxed each glass's atoms and volume at 0 K. Springs kept the hot anions from pairing. So fast a quench leaves more disorder than a real glass has, and the composition may really crystallise or unmix.", "cell": "Number 3 of 6. One cell's values scatter about the glass's.", "atoms_in_the_cell": {"Al": 6, "Ba": 2, "Hf": 21, "O": 65, "Zr": 6}, "structure": {"method": "A learned potential's quench, last relaxed in r²SCAN+rVV10 by our DFT code.", "cubic_cell_side_angstrom": 10.75, "positions_angstrom": {"Al": [[7.48, 2.45, 0.73], [10.0, 0.85, 8.3], [7.35, 1.6, 6.45], [5.08, 10.21, 5.32], [6.07, 1.15, 9.57], [1.33, 1.55, 6.42]], "Ba": [[3.97, 8.39, 2.8], [1.06, 4.47, 8.68]], "Hf": [[10.36, 7.43, 1.74], [2.57, 1.59, 3.76], [0.13, 9.57, 5.68], [2.48, 0.1, 9.07], [0.53, 2.22, 0.67], [4.49, 1.64, 7.12], [8.02, 5.82, 9.74], [9.64, 3.33, 5.55], [9.11, 6.8, 6.47], [5.46, 8.17, 9.83], [9.45, 4.38, 1.91], [5.25, 4.42, 10.52], [7.73, 9.17, 3.83], [5.88, 7.13, 5.77], [2.99, 7.65, 7.12], [2.46, 7.47, 10.33], [3.06, 4.55, 1.97], [7.64, 9.48, 7.76], [3.42, 4.56, 5.45], [1.35, 10.11, 1.4], [6.27, 4.2, 6.94]], "O": [[6.42, 4.84, 8.84], [0.23, 4.18, 0.57], [7.83, 4.13, 0.24], [2.51, 1.63, 7.7], [6.52, 8.57, 0.95], [9.31, 10.14, 9.24], [2.74, 5.64, 3.78], [6.17, 0.03, 6.6], [1.39, 7.36, 8.4], [1.2, 8.38, 2.51], [0.41, 6.93, 10.69], [7.36, 5.91, 6.51], [1.11, 0.56, 4.95], [2.84, 6.41, 1.21], [6.33, 2.12, 8.03], [4.33, 6.19, 6.63], [0.64, 10.69, 7.46], [1.92, 5.67, 6.26], [10.63, 2.38, 6.95], [4.38, 0.85, 9.06], [10.71, 5.77, 2.89], [9.52, 6.05, 8.38], [0.17, 0.72, 2.15], [10.0, 3.19, 3.55], [6.25, 7.37, 3.73], [10.0, 9.16, 0.71], [5.99, 2.52, 5.55], [3.33, 4.13, 10.68], [9.4, 10.22, 4.44], [9.7, 8.61, 7.28], [8.54, 0.58, 7.29], [6.45, 10.02, 9.39], [3.3, 9.35, 8.08], [2.81, 10.7, 2.67], [6.18, 6.36, 0.01], [10.18, 5.28, 5.65], [5.19, 4.74, 1.87], [4.44, 8.59, 5.61], [7.62, 1.01, 10.52], [5.55, 4.99, 5.01], [2.06, 2.93, 5.39], [8.2, 7.95, 9.59], [1.94, 2.84, 2.22], [1.36, 9.33, 10.11], [8.54, 7.78, 2.66], [7.63, 8.43, 5.82], [10.12, 7.73, 4.92], [8.11, 3.42, 6.79], [1.72, 8.27, 5.56], [3.83, 8.86, 0.14], [7.12, 2.24, 2.5], [2.06, 0.88, 0.17], [4.01, 3.21, 3.65], [7.66, 4.89, 3.02], [8.82, 6.2, 0.87], [8.38, 1.81, 4.93], [10.74, 1.86, 9.53], [5.99, 10.08, 3.87], [4.23, 3.63, 7.14], [8.12, 10.47, 2.22], [9.28, 2.36, 1.28], [6.14, 7.99, 7.84], [3.87, 0.75, 5.34], [3.94, 6.85, 9.16], [5.77, 2.54, 0.0]], "Zr": [[10.4, 8.31, 9.31], [9.08, 1.24, 3.13], [6.06, 3.52, 3.6], [0.95, 6.44, 4.62], [8.04, 9.81, 0.28], [7.0, 6.57, 2.0]]}}, "density": {"method": "The volume that VASP's r²SCAN+rVV10 gave after the learned potential's quench.", "known_error": "It was 4% from the measured density (root mean square) in 45 oxide glasses and dense films.", "g_per_cm3": 7.71}, "thermal_conductivity": {"method": "Calculated by the harmonic theory of Allen and Feldman, in r²SCAN+rVV10 without spin, by our plane-wave PAW DFT code. That relaxed the cell's atoms again at its volume, to 0.003 eV/Å, and found its force constants by perturbation theory, at 500 eV and Γ. They were interpolated to 4×4×4 wavevectors, with the long-ranged forces of the Born charges. A mode's diffusivity sums its couplings to the others by the heat flux, and we gave that sum's delta function a Gaussian's standard deviation of 1.2 meV, which is four spacings of the lower half of the modes. The modes have Bose–Einstein statistics, and the structure is frozen at every temperature. Anharmonicity, the long free paths of sound waves, any electrons' heat and a film's interfaces are left out.", "known_error": "It usually reads low, and it failed its check on films. For about 55 bulk oxide glasses at room temperature, it gave a median 0.8 of the measured value, and 0.65 to 1.1 for eight in ten. About a quarter of those were measured as diffusivities, which we multiplied by our own heat capacities. For 19 oxide and nitride films the median was 0.8 too, but that range was 0.5 to 1.6, and it predicted the changes between one laboratory's films no better than assuming none. In–Zn and In–Ga–Zn oxides read 0.45 to 0.75, and no oxide of Hf or Zr could be checked. Other temperatures are nearly unchecked, and the cold values can be much lower still, as Si₃N₄'s was at 100 K.", "at_300_k_w_per_m_k": 0.806, "along_x_y_and_z_at_300_k_w_per_m_k": [0.795, 0.805, 0.819], "by_temperature_w_per_m_k": {"100 K": 0.372, "150 K": 0.526, "200 K": 0.648, "250 K": 0.74, "300 K": 0.806, "400 K": 0.89, "500 K": 0.938, "600 K": 0.966}}, "dielectric_response": {"method": "Perturbation theory in r²SCAN+rVV10 by our DFT code, on a shifted 2×2×2 mesh, with the ions' part from the harmonic modes at Γ. One soft mode can dominate that part in a cell.", "known_error": "These weren't themselves checked against measurements. In 356 oxide cells both constants were a median 2% above those of a method in VASP, whose static constant erred by about 25% against measured oxides. That one was 1.6 to 1.8 times too high for five of nine films with much La or Zr, and only 0.4 to 0.6 of the four highest measured constants, those of Nb₂O₅, SrTa₂O₆, LaLuO₃ and a bismuth borate.", "electronic_dielectric_constant": 4.14, "static_dielectric_constant": 18.2, "mean_born_charges_e": {"Al": 3.03, "Ba": 2.88, "Hf": 4.83, "O": -2.39, "Zr": 4.97}}, "run_times": ["r²SCAN+rVV10 relaxation, perturbation theory with a field and Allen–Feldman sums in our DFT code (100 atoms): 772 s on 16 vCPUs (AMD EPYC)."]}